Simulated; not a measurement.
{"formula": "K2TiCl6", "space_group": "Fm-3m", "property": "spin–orbit splittings at the band edges", "method": {"name": "r²SCAN with spin–orbit coupling", "program": "dft", "known_error": "In our tests on 11 semiconductors with no atom heavier than tellurium, r²SCAN's split-off energies were typically 5% under the measured ones (in Carrier and Wei, arXiv:cond-mat/0403409), while its gaps are usually too narrow, and its spin splittings have had only one test against measurement (Sakano et al., arXiv:1205.3005)."}, "notes": ["The bands, and so the gap, were made self-consistent with spin–orbit coupling, with no atom moved.", "The crystal has an inversion, which with time reversal keeps every level twofold, so no band's spins are split.", "The remaining notes are on the crystal's structure and ground state.", "The gap of a halide in r²SCAN+rVV10 is typically 25 to 35% too narrow, by our tests."], "structure": {"cell": {"a": 9.684}, "sites": [["K", "8c", 0.25, 0.25, 0.25], ["Ti", "4a", 0, 0, 0], ["Cl", "24e", 0.2417, 0, 0]], "relaxed_in": "r²SCAN+rVV10", "starting_structure": "a measured one from the Crystallography Open Database"}, "values": {"r²SCAN_gap_without_the_coupling_eV": 2.35, "r²SCAN_gap_with_the_coupling_eV": 2.33, "valence_top_at": "Γ", "conduction_bottom_at": "X", "valence_split_off_energy_eV": 0.068, "valence_spin_splitting_meV": 0, "valence_spin_splitting_coefficient_α_eV_Å": 0, "conduction_spin_splitting_meV": 0, "conduction_spin_splitting_coefficient_α_eV_Å": 0}, "ground_state": {"method": "r²SCAN+rVV10", "program": "dft", "energy_above_hull_meV_per_atom": 0, "magnetic_order": "none"}, "notes_on_the_results": {"notes": ["Without the coupling, the valence edge at Γ is a threefold level. With it, the edge there is fourfold, counting spins, and a twofold level lies 68 meV lower, which is the split-off energy.", "Without the coupling, the conduction edge isn't a threefold level that lies clear of the other bands, so it gets no split-off energy."]}, "run_times": {"this_property": ["r²SCAN single point, 2 runs (9 atoms): 5 s (4×4×4 k-mesh) and 8 s (6×6×6 k-mesh) on 4 vCPUs (AMD EPYC).", "r²SCAN single point with band energies, 3 runs (9 atoms, 4×4×4 k-mesh): from 6 s (bands at 5 k-points) to 7 s (bands at 20 k-points) on 4 vCPUs (AMD EPYC), summing to 19 s.", "r²SCAN+SOC single point with band energies (9 atoms, 4×4×4 k-mesh, with a search for the band edges over many further k-points): 11 s on 16 vCPUs (Intel Xeon).", "Together these used 5.1 vCPU-minutes."]}}